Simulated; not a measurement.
{"formula": "BaMg2Tl2", "space_group": "I4/mmm", "property": "orbital make-up of the electronic states", "method": {"name": "r²SCAN, with Löwdin's projections of the states", "program": "our DFT code", "known_error": "In our tests on 61 crystals, our DFT code and VASP agreed within 0.05 eV on a centre and 1 point on a share nine times in ten, but another choice of orbitals often changes a share by 10 to 60% of itself, and typically moves a centre by 0.1 eV, or by 0.3 for an early metal's d and 0.7 for a metal's p."}, "notes": ["Our DFT code projects the states on free atoms' orbitals, made orthogonal by Löwdin's method, and our own script averages over energy, so counts and shares are approximate.", "A shell's centre is the mean energy of the middle 80% of its filled states, over all its element's atoms, and its marks are the means around their 10% and 90% points. Its count includes its share of the bonds, so a formally empty shell has one too.", "Energies are from the Fermi level, and states are counted down to −17 eV. A shell may have gaps between its marks, so its centre is a mean and needn't be a level. Weight in a distant band can pull a mark far out, and the centre too.", "Densities of states are of both spins, and are converged to about 5%, except beside narrow peaks and in dips. Those at the Fermi level are averaged over about 0.1 eV, so beside a steep edge they take in its tail.", "The rest of the states lies in shells that aren't named, such as most elements' outer s, or in no orbital, as between the atoms. Most metals' empty p shells aren't projected on, so their neighbours' counts and shares take in part of that weight.", "The empty d shell of Ba is projected on for the shares, and not for the counts.", "The d shell of Ba is wide enough to take in part of the neighbours' states, so its weight at the Fermi level can be too high.", "These states are calculated without spin–orbit coupling, which would split Ba 5p and Tl 6p."], "values": {"filled_shells": {"Ba 5p": {"electrons_per_atom": 6.0, "centre_eV": -13.95, "lower_mark_eV": -14.0, "upper_mark_eV": -13.8}, "Tl 6s": {"electrons_per_atom": 1.6, "centre_eV": -6.7, "lower_mark_eV": -7.9, "upper_mark_eV": -3.3}, "Tl 6p": {"electrons_per_atom": 3.2, "centre_eV": -1.5, "lower_mark_eV": -4.6, "upper_mark_eV": -0.3}}, "states_at_the_fermi_level_per_eV_per_atom": 0.45, "mean_states_per_eV_per_atom_in_ranges_from_the_fermi_level": {"−1.5 to 0 eV": 0.59, "−0.3 to 0 eV": 0.55, "0 to 0.3 eV": 0.39, "0 to 1.5 eV": 0.4}, "shares_at_the_fermi_level_percent": {"Tl 6p": 65, "Ba 5d": 23, "Tl 6s": 3, "the rest": 9}, "states_at_the_fermi_level_per_eV_per_atom_of_its_element": {"Ba 5d": 0.53, "Tl 6s": 0.032, "Tl 6p": 0.73}}, "structure": {"cell": {"a": 4.89, "c": 12.623}, "sites": [["Ba", "2a", 0, 0, 0], ["Mg", "4d", 0, 0.5, 0.25], ["Tl", "4e", 0, 0, 0.3806]], "relaxed_in": "r²SCAN", "starting_structure": "a calculated one from the Open Quantum Materials Database"}, "ground_state": {"method": "r²SCAN", "program": "our DFT code", "energy_above_hull_meV_per_atom": 0, "magnetic_order": "none"}, "notes_on_the_results": {"notes": ["Within 1.5 eV of the Fermi level the density of states, per eV and atom and averaged over about 0.1 eV, is highest (0.84) at −0.75 eV. It stays above half of that from −1.03 to +0.08 eV. Within 1.5 eV of the Fermi level it is lowest (0.30) at +0.65 eV."]}, "run_times": {"this_property": ["Our DFT code, r²SCAN single point with density of states, 2 runs (5 atoms, 8×8×8 k-mesh, 15×15×15 k-mesh for the density of states): 13 to 19 s each on 16 vCPUs (Intel Xeon).", "Of these, the runs added for the analysis of the shells (methods run: r²SCAN) used 3.5 vCPU-minutes.", "Of these, the runs added for the analysis of the Fermi level (methods run: r²SCAN) used 5.1 vCPU-minutes.", "A calculation may also rest on runs that weren't added for it."]}}